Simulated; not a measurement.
{"formula": "Ga2TeS2", "space_group": "Cc", "property": "electric field gradients and quadrupole couplings", "method": {"name": "r²SCAN", "program": "dft", "known_error": "In our tests on 74 crystals, 83 quadrupole couplings of various elements lay typically 10% from the measured ones, and within 25% four times in five, though small ones can be far off."}, "notes": ["The gradients are for atoms at rest. Vzz is the tensor's principal value of largest size. A coupling is the size of eQVzz/h, for the isotope's tabulated quadrupole moment Q (Stone, IAEA, INDC(NDS)-0833, 2021). A site's number counts its element's sites in the structure's order.", "Spin–orbit coupling is left out, which can move the gradients at and beside Te. In our tests it moved some heavy elements' by next to nothing, and Bi's in Bi₂Se₃ by over half."], "caution": "The crystal's structure or ground state is in some doubt; see the notes after the results.", "values": {"sites": {"Ga1": {"Vzz_1e21_V_per_m2": -4.88, "asymmetry": 0.11, "Vzz_axis": "towards a neighbouring Te", "isotope": "69Ga", "quadrupole_coupling_size_MHz": 20.2, "highest_NQR_line_MHz": 10.1}, "Ga2": {"Vzz_1e21_V_per_m2": -4.12, "asymmetry": 0.73, "Vzz_axis": "towards a neighbouring Te", "isotope": "69Ga", "quadrupole_coupling_size_MHz": 17.0, "highest_NQR_line_MHz": 9.23}, "Te": {"Vzz_1e21_V_per_m2": -52.9, "asymmetry": 0.42}, "S1": {"Vzz_1e21_V_per_m2": -11.8, "asymmetry": 0.09, "isotope": "33S", "quadrupole_coupling_size_MHz": 19.8, "highest_NQR_line_MHz": 9.91}, "S2": {"Vzz_1e21_V_per_m2": -11.3, "asymmetry": 0.23, "isotope": "33S", "quadrupole_coupling_size_MHz": 19.0, "highest_NQR_line_MHz": 9.61}}}, "structure": {"cell": {"a": 11.749, "b": 6.976, "c": 7.102, "beta": 120.39}, "sites": [["Ga", "4a", 0, 0.073, 0], ["Ga", "4a", 0.1628, 0.4174, 0.4807], ["Te", "4a", 0.218, 0.1032, 0.6861], ["S", "4a", 0.0417, 0.402, 0.1004], ["S", "4a", 0.369, 0.4304, 0.1209]], "relaxed_in": "r²SCAN", "starting_structure": "a calculated one from the Open Quantum Materials Database"}, "ground_state": {"method": "r²SCAN", "program": "dft", "energy_above_hull_meV_per_atom": 76, "magnetic_order": "none"}, "notes_on_the_results": {"notes": ["By Löwdin's projections, Ga1's p orbital along the axis of Vzz holds 0.63 electrons, and the two across it 0.54 each on average; Ga2's p orbital along the axis of Vzz holds 0.62 electrons, and the two across it 0.54 each on average. These counts move charge from anions to cations, so they compare only between sites with like neighbours, and to about 0.03 electron. In our tests an imbalance of under 0.2 electron followed the gradient poorly.", "The remaining notes are on the crystal's structure and ground state.", "The crystal lies 76 meV per atom above another structure of this formula, one from the Materials Project in space group I4_1md.", "Without spin–orbit coupling, a narrow gap in r²SCAN of a compound of Sb, Te, Hg or Tl can be too wide as well as too narrow."]}, "run_times": {"this_property": ["r²SCAN single point with electric field gradients (10 atoms, 180 k-points): 52 s on 4 vCPUs (Intel Xeon).", "r²SCAN single point (10 atoms, 180 k-points): 90 s on 4 vCPUs (Intel Xeon).", "Together these used 9.5 vCPU-minutes."]}}